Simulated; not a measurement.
{"formula": "Ba7Nb4MoO20", "space_group": "P3m1", "property": "effective masses", "method": {"name": "r²SCAN without spin–orbit coupling or phonons, as the bare bands' conductivity masses, averaged over each edge's carriers at 300 K", "program": "The DFT code and BoltzTraP2 26.3.1"}, "notes": ["A carrier's mass is the harmonic mean over directions.", "The distance to the next band is the least at one k-point, among the states within 0.1 eV of the edge.", "A density-of-states mass gives the effective density of states at 300 K, and can lie under the conductivity mass where a band isn't parabolic.", "Values are capped at 50 mₑ. A heavier mass is only rough, and the interpolation's noise can make it far too light.", "The remaining notes are on the crystal's structure and ground state.", "The gap in r²SCAN is typically 20 to 30% too narrow, by our tests."], "caution": "Some of these results are doubtful; see the notes after them.", "structure": {"cell": {"a": 5.88, "c": 16.598}, "sites": [["Ba", "1a", 0, 0, 0], ["Ba", "1a", 0, 0, 0.2677], ["Ba", "1a", 0, 0, 0.5632], ["Ba", "1b", "1/3", "2/3", 0.4521], ["Ba", "1b", "1/3", "2/3", 0.7016], ["Ba", "1c", "2/3", "1/3", 0.0977], ["Ba", "1c", "2/3", "1/3", 0.8483], ["Nb", "1a", 0, 0, 0.7767], ["Nb", "1b", "1/3", "2/3", 0.179], ["Nb", "1b", "1/3", "2/3", 0.9257], ["Nb", "1c", "2/3", "1/3", 0.6245], ["Mo", "1c", "2/3", "1/3", 0.3702], ["O", "1b", "1/3", "2/3", 0.2907], ["O", "1c", "2/3", "1/3", 0.2636], ["O", "3d", 0.1625, 0.8375, 0.1428], ["O", "3d", 0.1632, 0.8368, 0.8422], ["O", "3d", 0.4946, 0.5054, 0.9784], ["O", "3d", 0.5061, 0.4939, 0.5695], ["O", "3d", 0.831, 0.169, 0.4046], ["O", "3d", 0.8375, 0.1625, 0.7053]], "relaxed_in": "r²SCAN", "starting_structure": "a calculated one from the Materials Project"}, "values": {"electron_mass_mₑ": 25, "electron_masses_by_direction_mₑ": {"in the ab plane": 16, "along c": "over 50"}, "electron_density_of_states_mass_mₑ": 18, "effective_density_of_conduction_states_at_300_K_per_cm3": 1.9e+21, "conduction_bottom_at": "L", "distance_to_the_next_conduction_band_eV": 0.0, "hole_mass_mₑ": 4.9, "hole_masses_by_direction_mₑ": {"in the ab plane": 3.3, "along c": "over 50"}, "hole_density_of_states_mass_mₑ": 6.6, "effective_density_of_valence_states_at_300_K_per_cm3": 4.2e+20, "valence_top_at": "Γ", "distance_to_the_next_valence_band_eV": 0.01}, "ground_state": {"method": "r²SCAN", "program": "dft", "energy_above_hull_meV_per_atom": 7, "magnetic_order": "none"}, "notes_on_the_results": {"notes": ["Electrons, whose edge lies at L: 16.5 mₑ in the ab plane and 19000 along c, with a harmonic mean of 24.7. Their density-of-states mass, with all bands and valleys, is 17.8 mₑ. At the edge's own wavevector, the next band lies 0.26 eV higher. Among the states within 0.1 eV of the edge, that vertical distance falls to zero.", "Holes, whose edge lies at Γ: 3.27 mₑ in the ab plane and over 760 along c, with a harmonic mean of 4.90. Their density-of-states mass, with all bands and valleys, is 6.59 mₑ. At the edge's own wavevector, the next band lies 0.06 eV lower. Among the states within 0.1 eV of the edge, that vertical distance falls to about 0.01 eV."], "on_the_method": {"known_error": "We have no test on bands as narrow as its electrons' and holes', whose masses depend strongly on the functional, and whose real carriers often hop as small polarons."}}, "run_times": {"this_property": ["r²SCAN single point with band energies, 5 runs (32 atoms, 36 k-points): from 28 s (bands at 19 k-points) to 4.2 min (bands at 320 k-points) on 16 vCPUs, summing to 12 min.", "r²SCAN single point with band energies (32 atoms, 36 k-points, bands at 1 k-point): 49 s on 4 vCPUs (Intel Xeon).", "BoltzTraP2, band interpolation and Boltzmann transport (32 atoms, 10 bands, 283 irreducible k-points): 3 s on 4 vCPUs (AMD EPYC).", "Together these used 3.3 vCPU-hours."]}}